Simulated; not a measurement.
{"formula": "LaAl3", "space_group": "Cmcm", "property": "electric field gradients and quadrupole couplings", "method": {"name": "r²SCAN", "program": "dft", "known_error": "In our tests on 74 crystals, 83 quadrupole couplings of various elements lay typically 10% from the measured ones, and within 25% four times in five, though small ones can be far off."}, "notes": ["The gradients are for atoms at rest. Vzz is the tensor's principal value of largest size. A coupling is the size of eQVzz/h, for the isotope's tabulated quadrupole moment Q (Stone, IAEA, INDC(NDS)-0833, 2021). A site's number counts its element's sites in the structure's order."], "caution": "Some of these results are doubtful; see the notes after them.", "values": {"sites": {"La": {"Vzz_1e21_V_per_m2": 2.04, "asymmetry": 0.89, "isotope": "139La", "quadrupole_coupling_size_MHz": 10.1, "highest_NQR_line_MHz": 1.99}, "Al1": {"Vzz_1e21_V_per_m2": 0.16, "asymmetry": 0.77, "Vzz_axis": "along c", "isotope": "27Al", "quadrupole_coupling_size_MHz": 0.565, "highest_NQR_line_MHz": 0.155}, "Al2": {"Vzz_1e21_V_per_m2": -0.84, "asymmetry": 0.8, "Vzz_axis": "along c", "isotope": "27Al", "quadrupole_coupling_size_MHz": 2.98, "highest_NQR_line_MHz": 0.814}, "Al3": {"Vzz_1e21_V_per_m2": -2.05, "asymmetry": 0.0, "Vzz_axis": "along b", "isotope": "27Al", "quadrupole_coupling_size_MHz": 7.28, "highest_NQR_line_MHz": 2.18}}}, "structure": {"cell": {"a": 4.371, "b": 18.733, "c": 4.424}, "sites": [["La", "4c", 0, 0.1061, 0.25], ["Al", "4c", 0, 0.331, 0.25], ["Al", "4c", 0, 0.4675, 0.25], ["Al", "4c", 0, 0.7493, 0.25]], "relaxed_in": "r²SCAN", "starting_structure": "a calculated one from the Open Quantum Materials Database"}, "ground_state": {"method": "r²SCAN", "program": "dft", "energy_above_hull_meV_per_atom": 9, "magnetic_order": "none"}, "notes_on_the_results": {"notes": ["At Al1, a coarser mesh of k-points changes the gradient by 9%.", "By Löwdin's projections, Al1's p orbital along the axis of Vzz holds 0.76 electrons, and the two across it 0.76 each on average; Al2's p orbital along the axis of Vzz holds 0.78 electrons, and the two across it 0.78 each on average; Al3's p orbital along the axis of Vzz holds 0.81 electrons, and the two across it 0.67 each on average. These counts move charge from anions to cations, so they compare only between sites with like neighbours, and to about 0.03 electron. In our tests an imbalance of under 0.2 electron followed the gradient poorly.", "At La, a coarser mesh of k-points may change the gradient by up to a quarter, or by 0.04 × 10²¹ V/m² where it is small.", "Where the asymmetry is near 1, Vzz's sign and axis say little.", "The remaining notes are on the crystal's structure and ground state.", "The crystal lies 9 meV per atom above another structure of this formula, one from the Materials Project in space group P6_3/mmc."]}, "run_times": {"this_property": ["r²SCAN single point with electric field gradients, 2 runs (8 atoms): 8 s (1,188 k-points) and 11 s (2,340 k-points) on 16 vCPUs (AMD EPYC).", "r²SCAN single point (8 atoms, 560 k-points): 16 s on 4 vCPUs (AMD EPYC).", "Together these used 6.1 vCPU-minutes."]}}